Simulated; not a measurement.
{"formula": "KAmGeS4", "space_group": "P2_1", "property": "effective masses", "method": {"name": "r²SCAN+rVV10 without spin–orbit coupling or phonons, as the bare bands' conductivity masses, averaged over each edge's carriers at 300 K", "program": "The DFT code and BoltzTraP2 26.3.1"}, "notes": ["A carrier's mass is the harmonic mean over directions.", "The distance to the next band is the least at one k-point, among the states within 0.1 eV of the edge.", "A density-of-states mass is that of one band with both spins which would hold as many carriers.", "The moments are held in their order, which a real crystal may have lost at 300 K. Another order, even of nearly the same energy, can halve or double a heavy mass.", "Values are capped at 50 mₑ. A heavier mass is only rough, and the interpolation's noise can make it far too light.", "In reality an actinide's 5f bands are much changed by spin–orbit coupling and by correlation, which are left out, so the figures for any edge that is made of them are only a rough guide.", "Coordinates of k are in the reciprocal axes of the conventional cell.", "The remaining notes are on the crystal's structure and ground state.", "Nearly all the compounds of Am from which the hull is built are copies of like elements' compounds, so a missing competing phase is likelier than usual.", "A partly filled 5f shell has several states in r²SCAN, and a calculation can end in one that is up to 0.1 eV per atom above the lowest, with another gap and another ranking of the magnetic orders. In our tests against measurement, r²SCAN bound trivalent americium too weakly, by about 0.8 eV for each Am atom, and tetravalent by 0.4. So it can make americium divalent where it really isn't.", "The ground state's moments on americium are the spins alone, without the orbital moments that spin–orbit coupling brings. In trivalent americium, the usual kind, the orbital moment cancels the spin, so americium may really have no moment.", "r²SCAN puts the filled 5f levels of americium too high and the empty ones too low, so the real gap may be much wider than r²SCAN's.", "The ground state's two gaps alone don't show whether spin–orbit coupling has inverted the bands.", "With spin–orbit coupling a gap in r²SCAN+rVV10 is usually too narrow, unless the bands are inverted, so it needn't be nearer the real one than the gap without.", "r²SCAN+rVV10 can choose the wrong magnetic order, or give one to a crystal that really has none."], "caution": "Some of these results are doubtful; see the notes after them.", "structure": {"cell": {"a": 6.584, "b": 6.706, "c": 8.494, "beta": 107.61}, "sites": [["K", "2a", 0.2378, 0, 0.4366], ["Am", "2a", 0.2657, 0.0248, 0.9432], ["Ge", "2a", 0.2812, 0.4793, 0.1819], ["S", "2a", 0.0717, 0.4217, 0.9275], ["S", "2a", 0.0825, 0.472, 0.3464], ["S", "2a", 0.4725, 0.7428, 0.7726], ["S", "2a", 0.4771, 0.7522, 0.2091]], "relaxed_in": "r²SCAN+rVV10", "starting_structure": "a guess, made by putting other elements into another crystal's structure, with its cell estimated from like compounds, by learned potentials and a fit to DFT's volumes"}, "values": {"electron_mass_mₑ": 11, "electron_masses_by_direction_mₑ": {"at 17° from the normal to the ab plane": 7.6, "along b": 12, "at 17° from a": 14}, "electron_density_of_states_mass_mₑ": 6.5, "effective_density_of_conduction_states_at_300_K_per_cm3": 4.1e+20, "conduction_bottom_at": "zone-boundary point k = (0, 0, 0.5)", "distance_to_the_next_conduction_band_of_its_spin_eV": 0.0, "distance_to_the_conduction_bottom_of_the_other_spin_eV": 2.12, "hole_mass_mₑ": 4.9, "hole_masses_by_direction_mₑ": {"along b": 1.8, "along a": 18, "normal to the ab plane": "over 50"}, "hole_density_of_states_mass_mₑ": 6.1, "effective_density_of_valence_states_at_300_K_per_cm3": 3.8e+20, "valence_top_at": "zone-boundary point k = (0.5, 0, 0)", "distance_to_the_next_valence_band_of_its_spin_eV": 0.0, "distance_to_the_valence_top_of_the_other_spin_eV": 0.58}, "ground_state": {"method": "r²SCAN+rVV10", "program": "dft", "energy_above_hull_meV_per_atom": 0, "magnetic_order": "ferromagnetic", "kind_of_order_is_decided_in_this_method": false}, "notes_on_the_results": {"notes": ["Holes, whose edge lies at the zone-boundary point k = (0.5, 0, 0): 1.78 mₑ along b, 18.5 along a and 630 normal to the ab plane, with a harmonic mean of 4.86. Their density-of-states mass, that of one band with both spins which would hold as many carriers as all their valleys do, is 6.10 mₑ. At the edge's own wavevector, the next band of its spin lies 0.21 eV lower. Among the states within 0.1 eV of the edge, that vertical distance falls to zero. The other spin's edge lies about 0.58 eV lower.", "HSE06 puts the valence top at Γ, so the holes' masses may differ from these.", "The gap of these bands, 0.39 eV, is well under HSE06's, 2.01, so their edges may be other states than the real ones, or have other shapes.", "The remaining notes are on the crystal's structure and ground state.", "The magnetic order is undecided, since the lowest states are too close to rank with confidence."], "on_the_method": {"known_error": "We have no test on magnets or on bands as narrow as its electrons' and holes', whose masses depend strongly on the functional, and whose real carriers often hop as small polarons."}}, "run_times": {"this_property": ["r²SCAN+rVV10 single point with band energies, 6 runs (14 atoms, 120 k-points, spin-polarised): from 2.2 min (bands at 251 k-points) to 4.8 min (bands at 320 k-points) on 16 vCPUs, summing to 18 min.", "BoltzTraP2, band interpolation and Boltzmann transport (14 atoms, 8 bands, 545 irreducible k-points): 6 s on 4 vCPUs (AMD EPYC).", "Together these used 4.9 vCPU-hours."]}}